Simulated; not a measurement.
{"formula": "SrCa3Ge2", "space_group": "Pmc2_1", "property": "point defect", "of": {"defect": "interstitial Ge"}, "method": {"name": "HSE06 supercell at one k-point, with the atoms held where r²SCAN left them after a search in PBEsol, and corrected for its size", "program": "VASP 6.6.1, with our DFT code for the band gap and the permittivities, our DFT code for the step to the valence-band top, and pydefect 0.10.1 for the correction", "known_error": "This sort of defect wasn't checked systematically, but donors' levels deeper than 0.1 eV were 0.3 eV from measured ones on average, and anion vacancies' 0.5 eV. Any check of this hybrid's levels against measurement, here or in the notes, used r²SCAN's step from the supercell's highest filled level to the valence-band top. None was repeated with the hybrid's own step, which is used here. That step is calculated in our DFT code, and is taken to be the same in VASP."}, "notes": ["Charges from +4 to −2 were calculated, in a supercell of 48 atoms whose images lie 12.0 Å apart. There, at one mean-value k-point, away from Γ, VASP relaxed 26 defect structures with PBEsol, and then, with r²SCAN, the best at each charge that the defect held. A relaxation stops, often at its first step in the second functional, once it is predicted to gain under 4 meV more in the first or 8 meV in the second, and that gain is counted. One that runs out of steps may have up to 50 meV left. The size correction (after Kumagai and Oba) uses a static permittivity of 23 to 26 by axis.", "Each charge's spin was chosen at a k-point that splits degenerate levels, and in PBEsol unless another came close there, so a higher one may be the true one. Only its likeliest places were calculated, so a lower one may have been missed. Only the nearest neighbours are listed, so longer bonds may be left out."], "caution": "Some of these results are doubtful; see the notes after them.", "structure": {"cell": {"a": 4.894, "b": 9.051, "c": 7.909}, "sites": [["Sr", "2a", 0, 0.071, 0], ["Ca", "2a", 0, 0.33, 0.3693], ["Ca", "2b", 0.5, 0.1798, 0.6684], ["Ca", "2b", 0.5, 0.4262, 0.0429], ["Ge", "2a", 0, 0.3563, 0.7557], ["Ge", "2b", 0.5, 0.1489, 0.2795]], "relaxed_in": "r²SCAN", "starting_structure": "a calculated one from the Alexandria database"}, "values": {"host_band_gap_eV": 0.82, "stable_charges": [2, 1, 0], "transition_levels": [{"charges": "+2/+1", "above_valence_band_eV": 0.07, "below_conduction_band_eV": 0.75}, {"charges": "+1/0", "above_valence_band_eV": 0.38, "below_conduction_band_eV": 0.43}]}, "ground_state": {"method": "r²SCAN", "program": "our DFT code", "energy_above_hull_meV_per_atom": 6, "magnetic_order": "none"}, "notes_on_the_results": {"notes": ["VASP then ran HSE06 on five of the defect's structures and on the perfect cell, with the atoms held. Those are the states that were stable in r²SCAN or might become so, and the hybrid hasn't tested any other charge. The valence-band top is the perfect cell's highest level, moved by HSE06's own step from its k-point to the true top, and the gap of 0.8 eV is HSE06's by our DFT code. The step from the perfect cell's highest filled level to the valence-band top is 0.12 eV, by two HSE06 runs in our DFT code on r²SCAN's structures: the perfect supercell at its one k-point, and the crystal's own cell on a k-mesh. Having only one k-point shifts that level, usually downwards through the exact exchange, and counting the step from it cancels that error.", "As the Fermi level rises through the gap, the defect's charge goes from +2 to +1, then 0. (+2/+1) lies 0.07 eV above the valence-band top and 0.75 eV below the conduction-band bottom. (+1/0) lies 0.38 eV above the valence-band top and 0.43 eV below the conduction-band bottom. No negative state was found to be stable in the gap (though the crossing (0/−2) lies only 0.05 eV inside the conduction band).", "Counting from the valence-band top, the study from r²SCAN's energies, in the same gap, has (+2/+1) at 0.08 eV; (+1/0) at 0.42 eV; (0/−2) at 0.81 eV.", "At a charge of +2, it has 2 Ge at 2.43 to 2.59 Å and 3 Ca at 2.79 to 2.92 Å. At a charge of +1, with one unpaired electron and 36% of the atoms' spin on one Ge, it has 2 Ge at 2.46 to 2.64 Å and 4 Ca at 2.80 to 2.97 Å. At a charge of 0, it has 2 Ge at 2.51 to 2.68 Å, 4 Ca at 2.79 to 2.91 Å and 1 Sr at 2.99 Å.", "That near the valence-band top, and at so high a charge, (+2/+1) may not lie in the gap at all, given the error of the correction for the cell's size. Not every starting structure settled in the search for a distortion that traps an electron at a charge of +2, so a lower state at a charge of +1 may have been missed.", "The remaining notes are on the crystal's structure and ground state.", "At its size, the gap in r²SCAN is typically 20 to 40% too narrow, by our tests, and can be under half the real one."]}, "run_times": {"this_property": ["Our DFT code, r²SCAN single point (12 atoms, 45 k-points): 31 s on 4 vCPUs (Intel Xeon).", "Our DFT code, HSE06 single point with band energies (12 atoms, 54 k-points, bands at 2 k-points): 3.1 min on 16 vCPUs (AMD EPYC).", "Our DFT code, r²SCAN single point with band energies (12 atoms, 72 k-points, bands at 4 k-points): 28 s on 4 vCPUs (Intel Xeon).", "Our DFT code, r²SCAN DFPT Γ-point phonons, permittivity and Born charges with their ground state (12 atoms, 108 k-points, further k-points of its own for the field's response): 2.1 min on 16 vCPUs (AMD EPYC).", "pydefect, finite-size charge corrections, 30 runs: 2 to 3 s each on 4 vCPUs, summing to 68 s.", "Our DFT code, HSE06 single point of the perfect supercell for the step to the valence-band top (48 atoms, 1 k-point): 58 s on 16 vCPUs (Intel Xeon).", "Our DFT code, HSE06 single point with band edges for the step to the valence-band top (12 atoms, 60 k-points): 74 s on 16 vCPUs (Intel Xeon).", "Its runs, timed or not, include those on the perfect crystal, and the semilocal search for the defect's structures."]}}